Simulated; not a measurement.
{"formula": "NaYbS2", "space_group": "R-3m", "property": "relaxed structure and ground state", "method": {"name": "rVV10", "program": "VASP 6.6.1", "in_general": "The crystal is relaxed with density functional theory in VASP, a plane-wave PAW code, using rVV10, a nonlocal van der Waals functional, with spin. DFT starts from a learned potential's guess (PET-MAD or PET-OMat) where that lies near the starting structure, and from the starting structure too where the guess goes far. A few collinear magnetic orders are tried wherever a moment survives, and the relaxation keeps the starting symmetry unless such an order lowers it. All this is at 0 K, for perfectly ordered crystals, without zero-point energy, spin–orbit coupling or a Hubbard U. VASP gives the energies, forces and stresses, and our own optimiser moves the atoms and the cell, with the stress corrected for the finite cutoff.", "caveats": ["The ground state's runs didn't search the filling of the open d or f shell, so a state of lower energy, perhaps with a gap, may have been missed."]}, "notes": ["Yb's 4f electrons are in the valence. Functionals often place such levels poorly, and we haven't tested rVV10 on them."], "caution": "Some of these results are doubtful; see the notes after them.", "structure": {"cell": {"a": 3.964, "c": 19.681}, "sites": [["Na", "3a", 0, 0, 0], ["Yb", "3b", 0, 0, 0.5], ["S", "6c", 0, 0, 0.243]], "relaxed_in": "rVV10", "starting_structure": "a measured one from the Crystallography Open Database", "before_relaxation": {"space_group": "R-3m", "cell": {"a": 3.901, "c": 19.736}, "sites": [["Na", "3a", 0, 0, 0], ["Yb", "3b", 0, 0, 0.5], ["S", "6c", 0, 0, 0.2428]]}}, "values": {"volume_Å3_per_atom": 22.32, "density_g_per_cm3": 4.84, "formation_energy_eV_per_atom": -1.679, "band_gap_eV": 0.0, "magnetic_order": "ferromagnetic", "net_spin_moment_μB_per_formula_unit": 0.76, "largest_atomic_spin_moment_μB": 0.55}, "measured": ["Measured at 293 K: a = 3.901 Å and c = 19.736 Å (Schleid and Lissner, European Journal of Solid State and Inorganic Chemistry 30, 829, 1993; COD 4030532). The relaxed volume is 3.0% larger. In the measured cell, the relaxed fractional coordinates put every atom within 0.01 Å of its measured place."], "notes_on_the_results": {"notes": ["Relaxed NaYbS₂: space group R-3m, 4 atoms in the primitive cell, 22.32 Å³ per atom, 4.84 g/cm³", "Neighbours: Na has 6 S at 2.90 Å [NaS₆ octahedron, angles 86 to 94°]. Yb has 6 S at 2.74 Å [YbS₆ octahedron]. S has 3 Yb at 2.74 Å and 3 Na at 2.90 Å. The shortest Na–Na distance is 3.96 Å, Yb–Yb 3.96 Å and Na–Yb 4.00 Å.", "Formation energy: −1.679 eV per atom, from bcc Na (space group Im-3m), fcc Yb (space group Fm-3m) and orthorhombic S₈ (space group Fddd).", "Magnetism: undecided, since the lowest states are too close to rank with confidence. One has opposed spins and no net moment, and the results here are for another, which is ferromagnetic, with a net moment of 0.76 μB per formula unit (μ₀M = 0.099 T). The moments within atomic spheres, whose radii are about 0.4 of each atom's shortest bond and so grow with it, are Yb 0.55, S 0.08 μB.", "No state is clearly lower than this one, of those found from 11 collinear starts. On the structure relaxed from parallel spins, rougher runs with fewer k-points give the states these energies in meV per Yb, by the share of Yb–Yb pairs that are opposed: none at 3.97 Å, none at 6.87 Å and all at 6.94 Å, −3.0; 2/3 at 3.97 Å, 2/3 at 6.87 Å and 1/3 at 6.94 Å, −1.5; 2/3 at 3.97 Å, 2/3 at 6.87 Å and 2/3 at 6.94 Å, −1.5; parallel, 0. With the full k-points, and relaxed only where that promised a gain, the best other state lies 1.5 meV per Yb lower. That is within these runs' error, and here parallel spins are shown. The list leaves out further states, from 0.0 up.", "Band gap (rVV10): none, so it is a metal. The density of states at the Fermi level, averaged over about 0.1 eV, is 1.23 per eV per atom. Its spin polarisation is 68%, in favour of the minority spin. It isn't a half-metal: the majority spin has a gap of 2.52 eV, but the Fermi level lies 0.24 eV below it."]}, "run_times": {"this_calculation": ["VASP, rVV10 single point, 12 runs: from 27 s (4 atoms, 49 k-points, spin-polarised, light settings) to 7.6 min (8 atoms, 675 k-points, spin-polarised) on 16 vCPUs, summing to 26 min.", "VASP, rVV10 single point, 2 runs (16 atoms, 64 k-points, spin-polarised, light settings): 4.3 to 5.1 min each on 32 vCPUs (Intel Xeon).", "The learned potential PET-OMat, finite-difference Hessian to precondition DFT's relaxation, 3 runs (4 atoms): 10 to 14 s each on 4 vCPUs (Intel Xeon), summing to 35 s.", "VASP, rVV10 relaxation, 3 runs (4 atoms, spin-polarised): from 4.3 min (242 k-points, 5 steps) to 7.9 min (1,350 k-points, 3 steps) on 16 vCPUs, summing to 18 min.", "VASP, rVV10 single point with band energies (4 atoms, 1,350 k-points, bands at 205 k-points, spin-polarised): 3.6 min on 16 vCPUs (Intel Xeon).", "Together these used 18 vCPU-hours."]}}